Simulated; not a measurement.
{"formula": "CaLaB5O10", "space_group": "P2_1/c", "property": "spin–orbit splittings at the band edges", "method": {"name": "r²SCAN with spin–orbit coupling", "program": "dft", "known_error": "In our tests on 11 semiconductors with no atom heavier than tellurium, r²SCAN's split-off energies were typically 5% under the measured ones (in Carrier and Wei, arXiv:cond-mat/0403409), while its gaps are usually too narrow, and its spin splittings have had only one test against measurement (Sakano et al., arXiv:1205.3005)."}, "notes": ["The bands, and so the gap, were made self-consistent with spin–orbit coupling, with no atom moved.", "The crystal has an inversion, which with time reversal keeps every level twofold, so no band's spins are split.", "Coordinates of k are in the reciprocal axes of the conventional cell.", "The remaining notes are on the crystal's structure and ground state.", "The gap in r²SCAN is typically 20 to 30% too narrow, by our tests."], "values": {"r²SCAN_gap_without_the_coupling_eV": 5.22, "r²SCAN_gap_with_the_coupling_eV": 5.16, "valence_top_at": "zone-boundary point k = (0.5, 0, 0)", "conduction_bottom_at": "zone-boundary point k = (0.5, 0, 0)", "valence_spin_splitting_meV": 0, "valence_spin_splitting_coefficient_α_eV_Å": 0, "conduction_spin_splitting_meV": 0, "conduction_spin_splitting_coefficient_α_eV_Å": 0}, "structure": {"cell": {"a": 8.818, "b": 7.974, "c": 13.027, "beta": 132.37}, "sites": [["Ca", "4e", 0.007, 0.0891, 0.1201], ["La", "4e", 0.4653, 0.6807, 0.7689], ["B", "4e", 0.0309, 0.6717, 0.094], ["B", "4e", 0.1608, 0.0826, 0.7403], ["B", "4e", 0.2246, 0.5279, 0.9431], ["B", "4e", 0.3518, 0.1031, 0.9965], ["B", "4e", 0.4133, 0.169, 0.3986], ["O", "4e", 0.0513, 0.6409, 0.8619], ["O", "4e", 0.0835, 0.6727, 0.5836], ["O", "4e", 0.1689, 0.1219, 0.483], ["O", "4e", 0.1925, 0.5661, 0.19], ["O", "4e", 0.2093, 0.0337, 0.8679], ["O", "4e", 0.2747, 0.0306, 0.3615], ["O", "4e", 0.2991, 0.221, 0.771], ["O", "4e", 0.365, 0.0497, 0.1015], ["O", "4e", 0.4081, 0.6053, 0.0781], ["O", "4e", 0.475, 0.2323, 0.0174]], "relaxed_in": "r²SCAN", "starting_structure": "a guess, made by putting other elements into another crystal's structure, and relaxing or resizing it with learned potentials"}, "ground_state": {"method": "r²SCAN", "program": "dft", "energy_above_hull_meV_per_atom": 0, "magnetic_order": "none"}, "notes_on_the_results": {"notes": ["Without the coupling, neither edge is a threefold level that lies clear of the other bands, so no split-off energy is given."]}, "run_times": {"this_property": ["r²SCAN+SOC single point with band energies (68 atoms, 3×3×3 k-mesh, with a search for the band edges over many further k-points): 56 s on 16 vCPUs (AMD EPYC)."]}}